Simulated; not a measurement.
{"series": "Capture at the (0/-1) level of defects on a site of B in cubic BN", "what_changes": "the atom that is put in", "about": "These values are gathered from the members' own records, and the series may have further members that aren't given here. A pair of members is compared in the methods that have both. The methods disagree on it if two put it in opposite orders, each by more than any stated margin, and it's otherwise too close to tell if one is within that margin. Signs are counted likewise. A percentage is null where the mean size is within the margin. Agreement between methods doesn't show that they're right.", "quantities": [{"quantity": "the level above the valence band, in eV", "methods_and_checks": ["DFT, in supercells of 120 to 224 sites, with the screened hybrid HSE06, r²SCAN with 1/ε∞ of exact exchange (DD-r²SCAN), the middle-range hybrid HISS and plain r²SCAN. Each has its own band edges and its own curves, along the line between the two charges' minima. A small v is a vacancy. HSE06's levels passed their lab check, missing 55 measured ones, mostly in Si, Ge and GaN, by 0.13 eV on average (10% of the gap), while HISS's and r²SCAN's failed it. HSE06's differences within a host missed by 0.14 eV, nearly their own mean size, its only three in oxides were about 0.4 eV too shallow, and no gate oxide or silicon nitride was checked."], "members": [{"member": "v_B", "note": "Its own record has further notes.", "HSE06": 2.24, "DD-r²SCAN": 2.65, "HISS": 2.65, "r²SCAN": 1.66}, {"member": "C_B", "note": "0 is never the stable charge.", "HSE06": 5.02, "DD-r²SCAN": 5.52, "HISS": 5.51, "r²SCAN": 4.53}, {"member": "N_B", "note": "Its own record has further notes.", "HSE06": 4.79, "DD-r²SCAN": 5.08, "HISS": 5.41, "r²SCAN": 3.97}, {"member": "Mg_B", "HSE06": 0.62, "HISS": 0.84, "r²SCAN": 0.38}, {"member": "Si_B", "note": "0 is never the stable charge. Its own record has further notes.", "HSE06": 5.71, "DD-r²SCAN": 6.0, "HISS": 6.01}, {"member": "Ti_B", "HSE06": 5.42, "DD-r²SCAN": 5.74, "HISS": 5.8, "r²SCAN": 4.83}, {"member": "V_B", "HSE06": 5.45, "DD-r²SCAN": 5.88, "HISS": 5.91, "r²SCAN": 4.89}, {"member": "Cr_B", "HSE06": 4.29, "DD-r²SCAN": 4.71, "HISS": 4.64, "r²SCAN": 3.9}, {"member": "Mn_B", "HSE06": 2.87, "DD-r²SCAN": 3.15, "HISS": 3.12, "r²SCAN": 2.58}, {"member": "Fe_B", "HSE06": 3.22, "DD-r²SCAN": 3.74, "HISS": 3.45, "r²SCAN": 2.85}, {"member": "Co_B", "HSE06": 2.13, "DD-r²SCAN": 2.33, "HISS": 2.31, "r²SCAN": 1.95}, {"member": "Ni_B", "HSE06": 2.71, "DD-r²SCAN": 3.0, "HISS": 2.9}, {"member": "Cu_B", "note": "Its own record has further notes.", "HSE06": 1.86, "DD-r²SCAN": 2.22, "HISS": 2.06, "r²SCAN": 1.61}, {"member": "Zn_B", "HSE06": 0.86, "DD-r²SCAN": 1.19, "HISS": 1.06, "r²SCAN": 0.61}]}, {"quantity": "the mean of the two charges' relaxation energies, in eV", "methods_and_checks": ["DFT, in supercells of 120 to 224 sites, with the screened hybrid HSE06, r²SCAN with 1/ε∞ of exact exchange (DD-r²SCAN), the middle-range hybrid HISS and plain r²SCAN. Each has its own band edges and its own curves, along the line between the two charges' minima. A small v is a vacancy. These missed their lab check: 20 in HSE06, mostly in GaN, were too large by 0.17 eV on average (53% of their mean), as an offset and not a factor, though changes within a host were good to 28%."], "members": [{"member": "v_B", "note": "Its own record has further notes.", "DD-r²SCAN": 0.56, "HISS": 0.61, "r²SCAN": 0.4}, {"member": "C_B", "note": "0 is never the stable charge.", "HSE06": 2.15, "DD-r²SCAN": 2.32, "HISS": 2.45, "r²SCAN": 2.01}, {"member": "N_B", "note": "Its own record has further notes. HSE06's, DD-r²SCAN's, HISS's and r²SCAN's rest on an extended curve.", "HSE06": 2.21, "DD-r²SCAN": 2.35, "HISS": 2.6, "r²SCAN": 1.95}, {"member": "Mg_B", "note": "HSE06's, DD-r²SCAN's and HISS's rest on an extended curve.", "HSE06": 0.4, "DD-r²SCAN": 0.5, "HISS": 0.61, "r²SCAN": 0.23}, {"member": "Si_B", "note": "0 is never the stable charge. Its own record has further notes. HSE06's, DD-r²SCAN's and HISS's rest on an extended curve.", "DD-r²SCAN": 3.08}, {"member": "Ti_B", "HSE06": 0.47, "DD-r²SCAN": 0.5, "r²SCAN": 0.42}, {"member": "V_B", "HSE06": 0.47, "DD-r²SCAN": 0.54, "HISS": 0.57, "r²SCAN": 0.41}, {"member": "Cr_B", "HSE06": 0.55, "DD-r²SCAN": 0.6, "HISS": 0.61, "r²SCAN": 0.51}, {"member": "Mn_B", "HSE06": 0.57, "DD-r²SCAN": 0.58, "HISS": 0.62}, {"member": "Fe_B", "HSE06": 0.39, "DD-r²SCAN": 0.42, "HISS": 0.43, "r²SCAN": 0.37}, {"member": "Co_B", "HSE06": 0.53, "DD-r²SCAN": 0.55, "HISS": 0.58, "r²SCAN": 0.47}, {"member": "Ni_B", "HSE06": 0.46, "DD-r²SCAN": 0.5, "r²SCAN": 0.43}, {"member": "Cu_B", "note": "Its own record has further notes.", "HSE06": 0.39, "DD-r²SCAN": 0.43, "HISS": 0.43, "r²SCAN": 0.36}, {"member": "Zn_B", "HSE06": 0.37, "DD-r²SCAN": 0.42, "r²SCAN": 0.28}]}, {"quantity": "the classical barrier to capturing an electron, in eV, where the level is in the gap and the curves give one under 2.5", "methods_and_checks": ["DFT, in supercells of 120 to 224 sites, with the screened hybrid HSE06, r²SCAN with 1/ε∞ of exact exchange (DD-r²SCAN), the middle-range hybrid HISS and plain r²SCAN. Each has its own band edges and its own curves, along the line between the two charges' minima. A small v is a vacancy. These missed their lab check: half of 16 in HSE06 were 0.12 to 2.3 eV where the measured activation energy is under 0.09, so a high one doesn't show that the real capture is slow."], "members": [{"member": "v_B", "note": "Its own record has further notes. HSE06's is over 2.5."}, {"member": "C_B", "note": "0 is never the stable charge.", "HSE06": 0.09, "DD-r²SCAN": 0.01, "HISS": 0.04}, {"member": "N_B", "note": "Its own record has further notes. DD-r²SCAN's rests on an extended curve."}, {"member": "Mg_B", "note": "HSE06's is over 2.5."}, {"member": "Si_B", "note": "0 is never the stable charge. Its own record has further notes. HSE06's and HISS's rest on an extended curve."}, {"member": "Ti_B", "HSE06": 0.0, "HISS": 0.06, "r²SCAN": 0.04}, {"member": "V_B", "note": "DD-r²SCAN's and HISS's rest on an extended curve.", "HSE06": 0.01, "DD-r²SCAN": 0.04, "HISS": 0.02, "r²SCAN": 0.06}, {"member": "Cr_B", "note": "DD-r²SCAN's and r²SCAN's rest on an extended curve."}, {"member": "Mn_B"}, {"member": "Fe_B", "note": "HSE06's is over 2.5."}, {"member": "Co_B", "note": "HSE06's is over 2.5."}, {"member": "Ni_B", "note": "HSE06's is over 2.5. r²SCAN's rests on an extended curve."}, {"member": "Cu_B", "note": "Its own record has further notes. HSE06's is over 2.5."}, {"member": "Zn_B", "note": "HSE06's is over 2.5."}]}, {"quantity": "the classical barrier to capturing a hole, in eV, where the level is in the gap and the curves give one under 2.5", "methods_and_checks": ["DFT, in supercells of 120 to 224 sites, with the screened hybrid HSE06, r²SCAN with 1/ε∞ of exact exchange (DD-r²SCAN), the middle-range hybrid HISS and plain r²SCAN. Each has its own band edges and its own curves, along the line between the two charges' minima. A small v is a vacancy. These missed their lab check: half of 16 in HSE06 were 0.12 to 2.3 eV where the measured activation energy is under 0.09, so a high one doesn't show that the real capture is slow."], "members": [{"member": "v_B", "note": "Its own record has further notes."}, {"member": "C_B", "note": "0 is never the stable charge. HSE06's, DD-r²SCAN's, HISS's and r²SCAN's rest on an extended curve."}, {"member": "N_B", "note": "Its own record has further notes. HSE06's is not found, as the level stops moving."}, {"member": "Mg_B", "note": "HSE06's, DD-r²SCAN's, HISS's and r²SCAN's rest on an extended curve.", "HSE06": 0.07, "HISS": 0.05, "r²SCAN": 0.04}, {"member": "Si_B", "note": "0 is never the stable charge. Its own record has further notes. HSE06's is 1.4 to 2.1, by where the extension begins. In HSE06 the range of the hole's barrier includes an extension from a point at which two orbitals seem to mix, which tends to be too high."}, {"member": "Ti_B", "note": "HSE06's is over 2.5."}, {"member": "V_B", "note": "HSE06's is over 2.5."}, {"member": "Cr_B", "note": "HSE06's is over 2.5."}, {"member": "Mn_B", "note": "HSE06's is over 2.5. r²SCAN's rests on an extended curve."}, {"member": "Fe_B", "note": "HSE06's is over 2.5."}, {"member": "Co_B", "note": "HSE06's, DD-r²SCAN's, HISS's and r²SCAN's rest on an extended curve."}, {"member": "Ni_B", "note": "HSE06's is over 2.5."}, {"member": "Cu_B", "note": "Its own record has further notes. HSE06's, DD-r²SCAN's, HISS's and r²SCAN's rest on an extended curve."}, {"member": "Zn_B", "note": "HSE06's, DD-r²SCAN's, HISS's and r²SCAN's rest on an extended curve."}]}]}